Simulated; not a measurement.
{"formula": "Ni3AuN", "space_group": "Cmmm", "property": "relaxed structure and formation energy", "method": {"name": "r²SCAN", "program": "dft", "known_error": "On compounds other than oxides and halides in our tests, it missed measured formation enthalpies by 0.06 eV per atom and volumes by 1.6% on average. Its competing phases and elements may have used any of our builds. Put on one zero, their energies agreed within 0.13 meV per atom in nine of ten, but about one magnetic run in fifty ended in another state."}, "notes": ["A learned potential took the relaxation's first steps, and DFT finished it. No distortion of lower symmetry was looked for, except any that an order of spins or orbitals brings, so the crystal may be unstable against one.", "The values with spin–orbit coupling rest on a further run, with no atom moved. All the others leave it out.", "The hull is built from a list of measured and predicted phases of these elements, in the same method. Most of those were relaxed by a learned potential and then loosely by DFT, which in a few left the potential's cell as it was.", "In our tests the cohesive energies of 22 transition metals missed by 0.4 eV per atom on average, and a compound carries its elements' errors in proportion.", "The states at the Fermi level are averaged over about 0.1 eV.", "A label such as Ni1 counts that element's sites, in the structure's order.", "The formation energy is relative to ferromagnetic fcc Ni, fcc Au and N₂ molecules."], "caution": "Some of these results are doubtful; see the notes after them.", "values": {"formation_energy_eV_per_atom": 0.002, "energy_above_hull_meV_per_atom": 46, "cohesive_energy_eV_per_atom": 4.43, "band_gap_eV": 0.0, "states_at_fermi_level_per_eV_per_atom": 0.68, "unenhanced_sommerfeld_coefficient_mJ_per_K2_per_mol_of_atoms": 1.59, "density_g_per_cm3": 11.58, "volume_Å3_per_atom": 11.1, "magnetic_order": "none", "formation_energy_with_spin_orbit_eV_per_atom": -0.004, "band_gap_with_spin_orbit_eV": 0.0, "states_at_fermi_level_with_spin_orbit_per_eV_per_atom": 0.68, "dimensions_of_bonding": 3, "is_polar": false, "nearest_neighbours_Å": {"Ni–N": 1.87, "Ni–Au": 2.68}, "neighbours": {"Ni1": "2 N at 1.89 Å (180° apart), 8 Ni (4 at 2.68, 2 at 2.70 and 2 at 2.75 Å) and 4 Au at 2.68 Å", "Ni2": "2 N at 1.91 Å (98° apart), 7 Ni (1 at 2.52, 4 at 2.65 and 2 at 2.75 Å) and 4 Au at 2.74 Å", "Ni3": "2 N at 1.87 Å (177° apart), 8 Ni (4 at 2.65 and 4 at 2.68 Å) and 3 Au (2 at 2.70 and 1 at 2.73 Å)", "Au": "11 Ni at 2.68 to 2.74 Å and 1 Au at 2.78 Å [cuboctahedron]", "N": "6 Ni (2 at 1.87, 2 at 1.89 and 2 at 1.91 Å) [NNi₆ octahedron, angles 82 to 93°]"}, "lowest_mixture_of_other_formulas": [{"formula": "Ni", "share_of_atoms": 0.6}, {"formula": "N2", "space_group": "Pa-3", "share_of_atoms": 0.2, "formation_energy_eV_per_atom": -0.016, "structure_is_from": "the Materials Project"}, {"formula": "Au", "share_of_atoms": 0.2}], "energy_above_that_mixture_meV_per_atom": 5}, "structure": {"cell": {"a": 5.395, "b": 11.012, "c": 3.737}, "sites": [["Ni", "4e", 0.25, 0.25, 0], ["Ni", "4g", 0.2334, 0, 0], ["Ni", "4j", 0, 0.1262, 0.5], ["Au", "4j", 0, 0.3738, 0.5], ["N", "4i", 0, 0.1304, 0]], "relaxed_in": "r²SCAN", "before_relaxation": {"source": "a calculated one from the Alexandria database", "space_group": "Cmmm", "cell": {"a": 5.457, "b": 11.154, "c": 3.759}, "sites": [["Ni", "4e", 0.25, 0.25, 0], ["Ni", "4g", 0.2297, 0, 0], ["Ni", "4j", 0, 0.1285, 0.5], ["Au", "4j", 0, 0.3751, 0.5], ["N", "4i", 0, 0.1313, 0]]}}, "notes_on_the_results": {"notes": ["The crystal lies 46 meV per atom above another structure of this formula, one built by analogy with a form of Ni₃CuN, in space group Pm-3m. That structure has a formation energy of −0.044 eV per atom and 11.0 Å³ per atom, and is listed with 5 atoms in its primitive cell. On its own mesh of k-points, that structure's gap is zero in r²SCAN (a full calculation may find another magnetic order, and a gap that differs by about 1 eV).", "No lower state came from starting with parallel or opposed spins."]}, "run_times": {"relaxation_and_ground_state": ["The learned potential PET-OMat, first guess at the structure, which DFT may not use (10 atoms): 12 s on 4 vCPUs (AMD EPYC).", "r²SCAN single point, 9 runs (10 atoms): from 8 s (280 k-points, light settings) to 21 s (880 k-points) on 4 vCPUs (Intel Xeon), summing to 2.2 min.", "r²SCAN single point, 4 runs (spin-polarised, light settings): from 17 s (10 atoms, 280 k-points) to 21 s (20 atoms, 140 k-points) on 16 vCPUs (Intel Xeon), summing to 80 s.", "r²SCAN relaxation (10 atoms, 320 k-points, 6 steps): 15 s on 16 vCPUs (Intel Xeon).", "r²SCAN single point with band energies (10 atoms, 384 k-points, bands at 311 k-points): 23 s on 16 vCPUs (Intel Xeon).", "r²SCAN single point with density of states (10 atoms, 216 k-points, 1,728-point k-mesh for the density of states): 16 s on 16 vCPUs (Intel Xeon).", "r²SCAN+SOC single point with density of states (10 atoms, 216 k-points, 1,728-point k-mesh for the density of states): 66 s on 16 vCPUs (Intel Xeon).", "Together these used 63 vCPU-minutes."]}}